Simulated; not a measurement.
{"series": "Core levels of the products of the adsorption of NF3 on α-cristobalite SiO₂(101)", "what_changes": "how the surface is ended", "about": "These values are gathered from the members' own records, and the series may have further members that aren't given here. A pair of members is compared in the methods that have both. The methods disagree on it if two put it in opposite orders, each by more than any stated margin, and it's otherwise too close to tell if one is within that margin. Signs are counted likewise. A percentage is null where the mean size is within the margin. Agreement between methods doesn't show that they're right.", "quantities": [{"quantity": "F 1s binding energy from the clean face's vacuum level, in eV", "methods_and_checks": ["Plane-wave PAW DFT in VASP 6.6.1, as the difference of total energies with and without a core hole, corrected on a surface for the hole's periodic images. Each functional takes the same structure, which r²SCAN+rVV10 in our DFT code relaxed, mostly from a learned potential's proposal. Each element's binding energies are tied to one measured line, so the functionals' agreement on their size shows little, and it's their changes between members that test them. The runs have a frozen core, and on our test molecules r²SCAN's 2p shifts of Al, Si, P and S were on average 6 to 7% larger than all-electron PySCF's, by up to 0.6 eV, and some metals' were off by as large a share or more. A small shift whose initial- and final-state parts nearly cancel can be off by a larger one. A member with unlike atoms of an element gives the sort that its note names. Unless the quantity names an element, that atom can be of another element from one member to the next, as the one that binds comes first. Outside metals each face has its own zero, its vacuum level, so a change of binding energy between faces includes that of their potentials, and spectra wouldn't show it as it stands. Members can differ in their site and coverage, and their own records have the known errors."], "members": [{"member": "α-cristobalite SiO₂(101) with 4.9 Si–CH₃ per nm²", "note": "1s of F, bonded to Si of the surface; its sort is unchecked against measurements", "r²SCAN": 691.6, "HSE06": 691.51, "PBEsol": 691.49}, {"member": "α-cristobalite SiO₂(101) with 2.4 OSiMe₃ and 2.4 OH per nm²", "note": "1s of F, bonded to Si of the surface; its sort is unchecked against measurements", "r²SCAN": 691.01, "HSE06": 690.92, "PBEsol": 690.93}], "agreement": {"margin": 0.1, "all methods": {"on_each_member's_sign": {"agree": 2, "disagree": 0}, "on_each_pair's_order": {"agree": 1, "disagree": 0}}, "HSE06 against r²SCAN": {"on_each_member's_sign": {"agree": 2, "disagree": 0}, "on_each_pair's_order": {"agree": 1, "disagree": 0}, "mean_difference": -0.09, "mean_absolute_difference_as_percent_of_the_mean_size": 0.0, "mean_absolute_difference_in_changes_between_members_as_percent_of_their_mean_size": 0.0}, "PBEsol against r²SCAN": {"on_each_member's_sign": {"agree": 2, "disagree": 0}, "on_each_pair's_order": {"agree": 1, "disagree": 0}, "mean_difference": -0.095, "mean_absolute_difference_as_percent_of_the_mean_size": 0.0, "mean_absolute_difference_in_changes_between_members_as_percent_of_their_mean_size": 5.1}}}, {"quantity": "shift from free NF3's F bonded to N, in eV", "methods_and_checks": ["Plane-wave PAW DFT in VASP 6.6.1, as the difference of total energies with and without a core hole, corrected on a surface for the hole's periodic images. Each functional takes the same structure, which r²SCAN+rVV10 in our DFT code relaxed, mostly from a learned potential's proposal. Each element's binding energies are tied to one measured line, so the functionals' agreement on their size shows little, and it's their changes between members that test them. The runs have a frozen core, and on our test molecules r²SCAN's 2p shifts of Al, Si, P and S were on average 6 to 7% larger than all-electron PySCF's, by up to 0.6 eV, and some metals' were off by as large a share or more. A small shift whose initial- and final-state parts nearly cancel can be off by a larger one. A member with unlike atoms of an element gives the sort that its note names. Unless the quantity names an element, that atom can be of another element from one member to the next, as the one that binds comes first. Outside metals each face has its own zero, its vacuum level, so a change of binding energy between faces includes that of their potentials, and spectra wouldn't show it as it stands. Members can differ in their site and coverage, and their own records have the known errors."], "members": [{"member": "α-cristobalite SiO₂(101) with 4.9 Si–CH₃ per nm²", "note": "1s of F, bonded to Si of the surface; counted from free NF3's F bonded to N; its sort is unchecked against measurements", "r²SCAN": -3.2, "HSE06": -3.34, "PBEsol": -3.28}, {"member": "α-cristobalite SiO₂(101) with 2.4 OSiMe₃ and 2.4 OH per nm²", "note": "1s of F, bonded to Si of the surface; counted from free NF3's F bonded to N; its sort is unchecked against measurements", "r²SCAN": -3.78, "HSE06": -3.93, "PBEsol": -3.84}], "agreement": {"margin": 0.1, "all methods": {"on_each_member's_sign": {"agree": 2, "disagree": 0}, "on_each_pair's_order": {"agree": 1, "disagree": 0}}, "HSE06 against r²SCAN": {"on_each_member's_sign": {"agree": 2, "disagree": 0}, "on_each_pair's_order": {"agree": 1, "disagree": 0}, "mean_difference": -0.145, "mean_absolute_difference_as_percent_of_the_mean_size": 4.2, "mean_absolute_difference_in_changes_between_members_as_percent_of_their_mean_size": 1.7}, "PBEsol against r²SCAN": {"on_each_member's_sign": {"agree": 2, "disagree": 0}, "on_each_pair's_order": {"agree": 1, "disagree": 0}, "mean_difference": -0.07, "mean_absolute_difference_as_percent_of_the_mean_size": 2.0, "mean_absolute_difference_in_changes_between_members_as_percent_of_their_mean_size": 3.4}}}, {"quantity": "N 1s binding energy from the clean face's vacuum level, in eV", "methods_and_checks": ["Plane-wave PAW DFT in VASP 6.6.1, as the difference of total energies with and without a core hole, corrected on a surface for the hole's periodic images. Each functional takes the same structure, which r²SCAN+rVV10 in our DFT code relaxed, mostly from a learned potential's proposal. Each element's binding energies are tied to one measured line, so the functionals' agreement on their size shows little, and it's their changes between members that test them. The runs have a frozen core, and on our test molecules r²SCAN's 2p shifts of Al, Si, P and S were on average 6 to 7% larger than all-electron PySCF's, by up to 0.6 eV, and some metals' were off by as large a share or more. A small shift whose initial- and final-state parts nearly cancel can be off by a larger one. A member with unlike atoms of an element gives the sort that its note names. Unless the quantity names an element, that atom can be of another element from one member to the next, as the one that binds comes first. Outside metals each face has its own zero, its vacuum level, so a change of binding energy between faces includes that of their potentials, and spectra wouldn't show it as it stands. Members can differ in their site and coverage, and their own records have the known errors."], "members": [{"member": "α-cristobalite SiO₂(101) with 4.9 Si–CH₃ per nm²", "note": "1s of N in F2N, bonded to 2 F, and to C of the surface; its own record has a doubt; its sort is unchecked against measurements. Its energy was slow to settle, probably as electrons drifted into a level that the hole pulls down, so every functional's value may include some or all of that transfer.", "r²SCAN": 409.25, "HSE06": 409.49, "PBEsol": 409.21}, {"member": "α-cristobalite SiO₂(101) with 2.4 OSiMe₃ and 2.4 OH per nm²", "note": "1s of N in F2N, bonded to 2 F, and to C of the surface; its own record has a doubt; its sort is unchecked against measurements. Its energy was slow to settle, probably as electrons drifted into a level that the hole pulls down, so every functional's value may include some or all of that transfer.", "r²SCAN": 408.81, "HSE06": 409.13, "PBEsol": 408.78}], "agreement": {"margin": 0.1, "all methods": {"on_each_member's_sign": {"agree": 2, "disagree": 0}, "on_each_pair's_order": {"agree": 1, "disagree": 0}}, "HSE06 against r²SCAN": {"on_each_member's_sign": {"agree": 2, "disagree": 0}, "on_each_pair's_order": {"agree": 1, "disagree": 0}, "mean_difference": 0.28, "mean_absolute_difference_as_percent_of_the_mean_size": 0.1, "mean_absolute_difference_in_changes_between_members_as_percent_of_their_mean_size": 18.2}, "PBEsol against r²SCAN": {"on_each_member's_sign": {"agree": 2, "disagree": 0}, "on_each_pair's_order": {"agree": 1, "disagree": 0}, "mean_difference": -0.035, "mean_absolute_difference_as_percent_of_the_mean_size": 0.0, "mean_absolute_difference_in_changes_between_members_as_percent_of_their_mean_size": 2.3}}}, {"quantity": "shift from free NF3's N bonded to 3 F, in eV", "methods_and_checks": ["Plane-wave PAW DFT in VASP 6.6.1, as the difference of total energies with and without a core hole, corrected on a surface for the hole's periodic images. Each functional takes the same structure, which r²SCAN+rVV10 in our DFT code relaxed, mostly from a learned potential's proposal. Each element's binding energies are tied to one measured line, so the functionals' agreement on their size shows little, and it's their changes between members that test them. The runs have a frozen core, and on our test molecules r²SCAN's 2p shifts of Al, Si, P and S were on average 6 to 7% larger than all-electron PySCF's, by up to 0.6 eV, and some metals' were off by as large a share or more. A small shift whose initial- and final-state parts nearly cancel can be off by a larger one. A member with unlike atoms of an element gives the sort that its note names. Unless the quantity names an element, that atom can be of another element from one member to the next, as the one that binds comes first. Outside metals each face has its own zero, its vacuum level, so a change of binding energy between faces includes that of their potentials, and spectra wouldn't show it as it stands. Members can differ in their site and coverage, and their own records have the known errors."], "members": [{"member": "α-cristobalite SiO₂(101) with 4.9 Si–CH₃ per nm²", "note": "1s of N in F2N, bonded to 2 F, and to C of the surface; counted from free NF3's N bonded to 3 F; its own record has a doubt; its sort is unchecked against measurements. Its energy was slow to settle, probably as electrons drifted into a level that the hole pulls down, so every functional's value may include some or all of that transfer.", "r²SCAN": -4.95, "HSE06": -5.03, "PBEsol": -4.92}, {"member": "α-cristobalite SiO₂(101) with 2.4 OSiMe₃ and 2.4 OH per nm²", "note": "1s of N in F2N, bonded to 2 F, and to C of the surface; counted from free NF3's N bonded to 3 F; its own record has a doubt; its sort is unchecked against measurements. Its energy was slow to settle, probably as electrons drifted into a level that the hole pulls down, so every functional's value may include some or all of that transfer.", "r²SCAN": -5.39, "HSE06": -5.39, "PBEsol": -5.35}], "agreement": {"margin": 0.1, "all methods": {"on_each_member's_sign": {"agree": 2, "disagree": 0}, "on_each_pair's_order": {"agree": 1, "disagree": 0}}, "HSE06 against r²SCAN": {"on_each_member's_sign": {"agree": 2, "disagree": 0}, "on_each_pair's_order": {"agree": 1, "disagree": 0}, "mean_difference": -0.04, "mean_absolute_difference_as_percent_of_the_mean_size": 0.8, "mean_absolute_difference_in_changes_between_members_as_percent_of_their_mean_size": 18.2}, "PBEsol against r²SCAN": {"on_each_member's_sign": {"agree": 2, "disagree": 0}, "on_each_pair's_order": {"agree": 1, "disagree": 0}, "mean_difference": 0.035, "mean_absolute_difference_as_percent_of_the_mean_size": 0.7, "mean_absolute_difference_in_changes_between_members_as_percent_of_their_mean_size": 2.3}}}, {"quantity": "shift from the substrate's own line, of a surface atom that the species has changed, in eV", "methods_and_checks": ["Plane-wave PAW DFT in VASP 6.6.1, as the difference of total energies with and without a core hole, corrected on a surface for the hole's periodic images. Each functional takes the same structure, which r²SCAN+rVV10 in our DFT code relaxed, mostly from a learned potential's proposal. Each element's binding energies are tied to one measured line, so the functionals' agreement on their size shows little, and it's their changes between members that test them. The runs have a frozen core, and on our test molecules r²SCAN's 2p shifts of Al, Si, P and S were on average 6 to 7% larger than all-electron PySCF's, by up to 0.6 eV, and some metals' were off by as large a share or more. A small shift whose initial- and final-state parts nearly cancel can be off by a larger one. A member with unlike atoms of an element gives the sort that its note names. Unless the quantity names an element, that atom can be of another element from one member to the next, as the one that binds comes first. Outside metals each face has its own zero, its vacuum level, so a change of binding energy between faces includes that of their potentials, and spectra wouldn't show it as it stands. Members can differ in their site and coverage, and their own records have the known errors."], "members": [{"member": "α-cristobalite SiO₂(101) with 4.9 Si–CH₃ per nm²", "note": "2p3/2 of surface Si bonded to 3 O, and to F of the species; its sort is unchecked against measurements", "r²SCAN": 0.66, "HSE06": 0.68, "PBEsol": 0.63}, {"member": "α-cristobalite SiO₂(101) with 2.4 OSiMe₃ and 2.4 OH per nm²", "note": "2p3/2 of surface Si bonded to O and 2 C, and to F of the species; its sort is unchecked against measurements", "r²SCAN": -1.08, "HSE06": -1.08, "PBEsol": -0.96}], "agreement": {"margin": 0.1, "all methods": {"on_each_member's_sign": {"agree": 2, "disagree": 0}, "on_each_pair's_order": {"agree": 1, "disagree": 0}}, "HSE06 against r²SCAN": {"on_each_member's_sign": {"agree": 2, "disagree": 0}, "on_each_pair's_order": {"agree": 1, "disagree": 0}, "mean_difference": 0.01, "mean_absolute_difference_as_percent_of_the_mean_size": 1.1, "mean_absolute_difference_in_changes_between_members_as_percent_of_their_mean_size": 1.1}, "PBEsol against r²SCAN": {"on_each_member's_sign": {"agree": 2, "disagree": 0}, "on_each_pair's_order": {"agree": 1, "disagree": 0}, "mean_difference": 0.045, "mean_absolute_difference_as_percent_of_the_mean_size": 8.6, "mean_absolute_difference_in_changes_between_members_as_percent_of_their_mean_size": 8.6}}}]}